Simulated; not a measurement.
{"formula": "NaBi(IO3)4", "space_group": "Cc", "property": "Bader charges", "method": {"name": "r²SCAN+rVV10, with Bader's analysis of the density", "program": "our DFT code", "known_error": "In our tests on over 100 crystals, our DFT code's and VASP's mean charges of an element differed by 0.01 e in the median, and by about 0.3 e at most, in perchlorates, where our DFT code's match a calculation with all the electrons."}, "notes": ["Sites are numbered by element in the order of the structure's list, and are given only where an element's atoms differ by 0.05 e or more.", "A Bader charge is not an oxidation state: in a salt it's usually smaller, and in an alloy it also counts how the atoms share the space.", "Our own script averages the atoms' charges, and gives any maximum of the density on a bond between two like atoms of a non-metal or metalloid to those atoms.", "The values leave out spin–orbit coupling.", "The remaining notes are on the crystal's structure and ground state.", "Without spin–orbit coupling, a wide gap in r²SCAN+rVV10 of an oxide of Bi is typically within about 10% of the measured edge of absorption.", "With spin–orbit coupling a gap in r²SCAN+rVV10 is usually too narrow, so it needn't be nearer the real one than the gap without."], "caution": "The crystal's structure or ground state is in some doubt; see the notes after the results.", "values": {"mean_charges_e": {"Na": 0.9, "Bi": 2.16, "I": 2.7, "O": -1.16}, "charges_of_unlike_sites_e": {"I1": 2.73, "I2": 2.65, "I3": 2.74, "I4": 2.71, "I5": 2.68, "I6": 2.68, "I7": 2.72, "I8": 2.73, "O1": -1.18, "O2": -1.18, "O3": -1.15, "O4": -1.14, "O5": -1.17, "O6": -1.16, "O7": -1.18, "O8": -1.15, "O9": -1.16, "O10": -1.17, "O11": -1.16, "O12": -1.17, "O13": -1.14, "O14": -1.12, "O15": -1.14, "O16": -1.14, "O17": -1.12, "O18": -1.15, "O19": -1.17, "O20": -1.16, "O21": -1.18, "O22": -1.17, "O23": -1.15, "O24": -1.17}, "mean_basin_volumes_Å3": {"Na": 8.7, "Bi": 16.6, "I": 16.5, "O": 15.3}}, "structure": {"cell": {"a": 31.298, "b": 5.545, "c": 12.696, "beta": 90.46}, "sites": [["Na", "4a", 0.0004, 0.227, -0.0014], ["Na", "4a", 0.0743, 0.2751, 0.4048], ["Bi", "4a", 0.1642, 0.1915, 0.7955], ["Bi", "4a", 0.4594, 0.281, 0.7961], ["I", "4a", 0.0453, 0.2533, 0.7517], ["I", "4a", 0.101, 0.2, 0.09], ["I", "4a", 0.1829, 0.2972, 0.5019], ["I", "4a", 0.2424, 0.2607, 0.1943], ["I", "4a", 0.2822, 0.1816, 0.9261], ["I", "4a", 0.3427, 0.3049, 0.6608], ["I", "4a", 0.3822, 0.2459, 0.3908], ["I", "4a", 0.4397, 0.1976, 0.087], ["O", "4a", 0.0161, 0.5007, 0.8129], ["O", "4a", 0.0236, 0.0216, 0.8394], ["O", "4a", 0.0627, 0.018, 0.5445], ["O", "4a", 0.0636, 0.4491, 0.0921], ["O", "4a", 0.0934, 0.3307, 0.8295], ["O", "4a", 0.103, 0.1089, 0.2292], ["O", "4a", 0.1459, 0.0985, 0.4289], ["O", "4a", 0.1497, 0.3303, 0.6186], ["O", "4a", 0.1629, 0.4226, 0.948], ["O", "4a", 0.1975, 0.0598, 0.1605], ["O", "4a", 0.2142, 0.4517, 0.2877], ["O", "4a", 0.2331, 0.0524, 0.8702], ["O", "4a", 0.2391, 0.4486, 0.0768], ["O", "4a", 0.2844, 0.004, 0.0454], ["O", "4a", 0.3032, 0.4611, 0.7396], ["O", "4a", 0.3189, 0.0119, 0.844], ["O", "4a", 0.3422, 0.4893, 0.5432], ["O", "4a", 0.3847, 0.0387, 0.502], ["O", "4a", 0.3898, 0.44, 0.724], ["O", "4a", 0.4087, 0.0564, 0.2928], ["O", "4a", 0.4292, 0.4282, 0.427], ["O", "4a", 0.4594, 0.0926, 0.6327], ["O", "4a", 0.4729, 0.1681, 0.9709], ["O", "4a", 0.4764, 0.3954, 0.1609]], "relaxed_in": "r²SCAN+rVV10", "starting_structure": "a measured one from the Crystallography Open Database"}, "ground_state": {"method": "r²SCAN+rVV10", "program": "our DFT code", "energy_above_hull_meV_per_atom": 0, "magnetic_order": "none"}, "notes_on_the_results": {"notes": ["The remaining notes are on the crystal's structure and ground state.", "The ground state's band edges weren't searched for again with spin–orbit coupling, so its gap with that may be too wide."]}, "run_times": {"this_property": ["Our DFT code, r²SCAN+rVV10 single point with Bader charges (72 atoms, 40 k-points): 2.1 min on 16 vCPUs (AMD EPYC)."]}}